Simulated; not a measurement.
{"title": "HF adding across the Sn–O back bond of (*O)₃SnF, with H₂O as the proton's relay, on α-cristobalite SiO₂(101) with 4.9 single silanols per nm²", "sort": "addition across a back bond", "process": "chemical etching, by neutral molecules or atoms in a vacuum, with no ions, light or solvent", "equation": "(*O)₃SnF + HF(g) + H₂O(g) → (*O)₂SnF₂···*OH + H₂O(g)", "notation": "A star marks an atom that is bound to the rest of the solid, a dot a dangling bond, and (g) one molecule or atom in the gas.", "surface": "α-cristobalite SiO₂(101) with 4.9 single silanols per nm². Sn took the place of the reacting Si atom. On the reacting Sn atom, F took the place of OH.", "molecules": ["HF, hydrogen fluoride", "H₂O, water"], "series": [{"series": "A molecule breaks one of a surface atom's bonds (the etchant: HF; the surface: α-cristobalite SiO₂(101) with 4.9 single silanols per nm²; the site: 1; the bond: to *O (a back bond); the atom's end groups: F; the atom's bonds to the solid: 3; the reacting element: Sn)", "what_changes": "the proton's relay", "here": "H₂O"}, {"series": "A molecule breaks one of a surface atom's bonds (the etchant: HF; the proton's relay: H₂O; the surface: α-cristobalite SiO₂(101) with 4.9 single silanols per nm²; the site: 1; the bond: to *O (a back bond); the atom's end groups: F; the atom's bonds to the solid: 3)", "what_changes": "the reacting element", "here": "Sn"}, {"series": "A molecule breaks one of a surface atom's bonds (the etchant: HF; the proton's relay: H₂O; the surface: α-cristobalite SiO₂(101) with 4.9 single silanols per nm²; the site: 1; the atom's end groups at first: F; the reacting element: Sn; the kind of bond: one to the solid; the earlier steps' gas: HF)", "what_changes": "the number of earlier steps on that atom", "here": "0, (*O)₃SnF, bond to *O (a back bond)"}], "method": {"slab": "The slab was cut from the bulk crystal, with two sheets of tetrahedra. Its lowest layers are held at the bulk's places, and their cut bonds are capped with H. Its top was annealed with the learned potential PET-MAD-S 1.6, and r²SCAN+rVV10 then chose among several forms. For this record DFT relaxed all but the 40 held atoms of the slab's 111 (SnSi₃₁H₁₅O₆₃F), in a periodic cell of 12.86 by 12.86 Å at 99° (1.63 nm²) that is 25 Å high. The cell's sides and the held atoms' places were set beforehand, with our DFT code, another plane-wave PAW code.", "dft": "Plane-wave PAW DFT in VASP 6.6.1, with a cutoff of 500 eV, the Γ point alone, Gaussian smearing of 0.01 eV and a dipole correction. Each gas is one molecule in a box, at the same cutoff. The PAW datasets are VASP's F_GW_new, H_GW, O_GW_new, Si and Sn_d, whose projectors are applied in real space on slabs. Structures were converged on r²SCAN+rVV10's own forces, to 0.03 eV/Å unless a doubt says otherwise, by our optimiser, in which a learned potential only chooses the next point. Each energy is then a single point from a fresh start, with its total moment held at a whole number. Where a closed shell on a slab had orbitals that polarise easily, or a narrow gap, a start with opposed moments was tried too, and a triplet if that won, if the gap was narrow or, in r²SCAN+rVV10, if one atom had filled and empty levels close together. A molecule with a small gap was tried at other total moments. Other methods began from r²SCAN+rVV10's moments, and on a slab kept an open shell's total. The lowest state is given, and that search can miss a lower one. The values in HSE06-D3(BJ), rev-vdW-DF2 and RPBE are such single points on r²SCAN+rVV10's structures, and not those methods' own minima or saddles. RPBE has no dispersion term, so can put a state that dispersion binds, as it does a large adsorbed molecule, far too high. Short launches in RPBE start each run, seed its spins, and print the charges of r²SCAN+rVV10's orbitals, which they then hold still. Their energies and forces, of which VASP can warn, aren't used. HSE06's exact exchange is on VASP's coarser grid (PRECFOCK = Fast), which by an estimate puts about 1% of such cases off by 0.02 to 0.05 eV, or over 10% of a small value.", "search": "Paths were searched with the potential PET-MAD (PET-MAD-S 1.6, learned from r²SCAN without spin), with D3(BJ) added. From 3 choices of reacting atoms it relaxed 179 poses with the bonds half made, tried to climb from 28 of them to saddles, and drove the bonds from 16 other starts, and found 20 paths, repeats included. One of the lowest paths was then tried in DFT. A lower path, or another reaction altogether, may exist. Any barrier between the gas and the path's start wasn't searched for in DFT. Beside those counts, a second search from 40 new starts, with another learned potential, offered DFT two further paths. The lowest product was also sought by a second search, from new starts.", "clusters": "A value “on a cluster” is the slab's in HSE06-D3(BJ), plus the named method's less HSE06-D3(BJ)'s on H8F2O4SiSn, which is cut from each structure around the reacting atoms, with H on its 5 cut bonds. A gas is its own cluster. Those runs are PySCF's, all-electron and scalar-relativistic (X2C), with density fitting and no counterpoise correction. The functionals are in x2c-TZVPPall with added diffuse functions, and the VV10 and rVV10 terms are evaluated on densities that were converged without them. CCSD(T) is on restricted Hartree–Fock orbitals in x2c-TZVPPall, with a frozen core, and without the empty natural orbitals that MP2 and HSE06 hardly fill. MP2 adds those orbitals and the step to x2c-QZVPPall with diffuse functions, without extrapolating. Whatever the cluster leaves out, such as most of a molecule's binding by dispersion, stays the hybrid's. As a test of the cut, the change from r²SCAN+rVV10 to HSE06-D3(BJ) in the reaction energy differs by 0.02 eV between cluster and slab, or 2% of that value. In six steps of deposition, ωB97M-V's values on a cluster lay a mean 0.07 eV (6%) from its values on the whole slab in our DFT code, mostly binding more, and 0.19 eV (25%) for one adsorption.", "zero_point_terms": "They are harmonic, from the vibrations of 11 atoms at and around the reacting bonds, with all the others held. DFT's are from central differences of 0.03 Å, which soften the turning of an X–H, so that a free H₂'s or HF's reads up to about 200i cm⁻¹. "}, "known_errors": ["Where 17 saddles from the same search were set against experiments, mostly for small molecules on silicon and metals, r²SCAN+rVV10's energy from the gas was off by 0.38 eV on average (70% of their mean size), and too low in 16. Against seven measured activation energies of eliminations from silanes, halodisilanes and germanes in the gas, r²SCAN+rVV10 with zero-point terms was off by 0.18 eV on average (8%), and missed our mark on the changes between like reactions (0.28 eV off, or about 100% of their mean size). On those molecules ωB97M-V (7%) and CCSD(T) (5%) met our marks. The highest step of one atom's removal didn't predict the measured activation energies of eight whole etches of Si and SiO₂, and missed our mark. Three of those, all by halogens or their atoms, had a stage for which no path to a stable product was found, and the other five were off by 0.8 eV on average (about 80%). These checks, and any counts of repeated searches, are from calculations in our DFT code, another code. The quickest 26 of 28 steps that were searched afresh in both codes had the same sort of outcome, though in one a search found only a part of the path. Their r²SCAN+rVV10 barriers and other energies differed by a mean 0.018 eV (under 2%), and by at most 0.05 eV but for two reaction energies (0.13 and 0.28 eV), whose searches probably found different products. The other 2 weren't compared.", "In a random 44 steps with a whole barrier, a harder search from another seed moved that by a mean 0.04 eV (3%), and lowered no highest saddle by over 0.05 eV, but in two it found only a barrier 0.3 or 0.5 eV (5 or 48%) higher. Of eight with a partial or stray path, it lowered one by 1.05 eV (75% of those barriers' mean). Of 11 with no barrier, it gave a saddle in one. ", "Energies are electronic ones, extrapolated to no smearing, with no zero-point, thermal or entropy terms and no spin–orbit coupling. They hold for this slab and coverage, and the slab's size wasn't varied for this case."], "reacting_bonds": {"mechanism_searched": "The reacting Sn atom gains F, and its O gains H. The proton goes by way of H₂O, which takes it and gives up one of its own. The learned potential found no product in which those two stay apart, so they may keep a dative bond (···).", "site_and_mechanism": "by a relay", "bonds_to_form": ["Sn81–F112", "O114–H113", "O85–H115"], "bonds_to_break": ["F112–H113", "O114–H115"], "bonds_free_to_break_or_stay": ["Sn81–O85"]}, "outcome": "No barrier was found along this path. DFT followed it downhill to the reacted state. It starts 0.62 eV below the reactants apart, with the gas's nearest atom 3.0 Å from one of the surface's. The gas can also stay whole, as the adsorbed complex, and the barrier from that is unknown. The step's largest rise is from the path's end to the products apart.", "values": [{"quantity": "barrier from the path's start to its end", "definition": "No saddle was found, in r²SCAN+rVV10. The other methods didn't test that.", "eV": {"r²SCAN+rVV10": 0.0}}, {"quantity": "largest rise", "definition": "Each method's own largest rise from one state to a later one, between the reactants and the products, among the states that it calculated. In r²SCAN+rVV10 it's from the path's end to the products apart.", "eV": {"r²SCAN+rVV10": 0.88, "CCSD(T) on a cluster": 0.7, "HSE06-D3(BJ)": 0.78, "rev-vdW-DF2": 0.81, "RPBE": 0.39, "ωB97M-V on a cluster": 0.73}, "agreement": "The slab's 3 methods with dispersion span 0.10 eV, or 11% of r²SCAN+rVV10's value.", "zero_point_term_to_add_eV": {"r²SCAN+rVV10": -0.07}}, {"quantity": "adsorption energy", "definition": "The energy of the adsorbed complex less that of the reactants apart. It's negative where the gas binds, before it reacts. Only places near the reacting sites were searched.", "eV": {"r²SCAN+rVV10": -1.84, "CCSD(T) on a cluster": -1.53, "HSE06-D3(BJ)": -1.49, "rev-vdW-DF2": -1.5, "RPBE": -0.55, "ωB97M-V on a cluster": -1.66}, "agreement": "The slab's 3 methods with dispersion agree on the sign, and span 0.35 eV, or 19% of r²SCAN+rVV10's value. RPBE, without dispersion, has the same sign as r²SCAN+rVV10.", "zero_point_term_to_add_eV": {"r²SCAN+rVV10": 0.21}}, {"quantity": "reaction energy", "definition": "The energy of the products apart less that of the reactants apart. It's negative where the step releases energy. The surface after was relaxed from this path's end, and may not be in its lowest form.", "eV": {"r²SCAN+rVV10": -0.9, "CCSD(T) on a cluster": -0.68, "HSE06-D3(BJ)": -0.71, "rev-vdW-DF2": -0.72, "RPBE": -0.39, "ωB97M-V on a cluster": -0.78}, "agreement": "The slab's 3 methods with dispersion agree on the sign, and span 0.19 eV, or 21% of r²SCAN+rVV10's value. RPBE, without dispersion, has the same sign as r²SCAN+rVV10.", "zero_point_term_to_add_eV": {"r²SCAN+rVV10": 0.11}}, {"quantity": "reaction energy to the lowest product found", "definition": "The same equation's energy, to the lowest product of a separate search over sites and conformers, which a learned potential proposed and DFT relaxed. No path to that product was calculated. This case's series take this value. Its route or site: by a relay. In it O57 is bonded to H115, Si53 and Sn81; Sn81 is bonded to F111, O85, O78, F112 and O57; F112 is bonded to Sn81; H115 is bonded to O57.", "eV": {"r²SCAN+rVV10": -0.99, "HSE06-D3(BJ)": -0.8, "rev-vdW-DF2": -0.81, "RPBE": -0.46}, "agreement": "The slab's 3 methods with dispersion agree on the sign, and span 0.19 eV, or 19% of r²SCAN+rVV10's value. RPBE, without dispersion, has the same sign as r²SCAN+rVV10."}, {"quantity": "reaction energy before anything leaves", "definition": "The energy of the path's end less that of the reactants apart.", "eV": {"r²SCAN+rVV10": -1.78, "CCSD(T) on a cluster": -1.38, "HSE06-D3(BJ)": -1.49, "rev-vdW-DF2": -1.53, "RPBE": -0.77, "ωB97M-V on a cluster": -1.51}, "agreement": "The slab's 3 methods with dispersion agree on the sign, and span 0.29 eV, or 16% of r²SCAN+rVV10's value. RPBE, without dispersion, has the same sign as r²SCAN+rVV10.", "zero_point_term_to_add_eV": {"r²SCAN+rVV10": 0.18}}, {"quantity": "desorption energy of what leaves", "definition": "The energy of the products apart less that of the path's end. It includes the surface's relaxation afterwards, and no barrier to it was searched for.", "eV": {"r²SCAN+rVV10": 0.88, "CCSD(T) on a cluster": 0.7, "HSE06-D3(BJ)": 0.78, "rev-vdW-DF2": 0.81, "RPBE": 0.39, "ωB97M-V on a cluster": 0.73}, "agreement": "The slab's 3 methods with dispersion agree on the sign, and span 0.10 eV, or 11% of r²SCAN+rVV10's value. RPBE, without dispersion, has the same sign as r²SCAN+rVV10.", "zero_point_term_to_add_eV": {"r²SCAN+rVV10": -0.07}}], "states": {"about": "All of these are r²SCAN+rVV10's, unless a key names another method. An atom's number is its place in the cell, and a bonded neighbour is any atom within about 1.3 times the sum of the covalent radii, which at a saddle can be a mere contact. Energies count from the surface before the step, with any arriving gas far away. Stiff vibrations are the harmonic ones above 1300 cm⁻¹, of the atoms around the reacting bonds alone. A slab's gap and edges are those of the whole thin slab at its k-points, surface states and underside included, so they aren't the material's own. Where a molecule has no bound empty level, its LUMO is a state of its box. The dipole is the whole cell's, and is positive where its positive end is on top. Bader's charges are from VASP's smooth valence density, in basins that critic2 found, and in tests lay up to 0.23 e from those of our DFT code (about 6% of Si's, and 10% of H's). ", "in_order": [{"state": "the surface before the step", "is": "a minimum", "lengths_Å": {"Sn81–O85": 1.92}, "bonded_neighbours_Å": {"Sn81": "F111 1.90, O85 1.92, O57 1.93, O78 1.93", "O85": "Si61 1.61, Sn81 1.92"}, "bader_charges_e": {"Sn81": 2.56, "O85": -1.42}, "gap_eV": {"r²SCAN+rVV10": 4.97, "HSE06-D3(BJ)": 6.21}, "band_edges_from_the_vacuum_eV": {"r²SCAN+rVV10": {"highest_filled": -8.28, "lowest_empty": -3.31}, "HSE06-D3(BJ)": {"highest_filled": -9.18, "lowest_empty": -2.97}}, "dipole_e_Å": -0.09, "angles_deg": {"Sn81–O85–Si61": 134}}, {"state": "the first arriving gas", "is": "a molecule of HF", "lengths_Å": {"F112–H113": 0.92}, "stiff_vibrations_per_cm": [4055], "bonded_neighbours_Å": {"F112": "H113 0.92", "H113": "F112 0.92"}, "bader_charges_e": {"F112": -0.77, "H113": 0.77}, "homo_lumo_gap_eV": {"r²SCAN+rVV10": 9.72, "HSE06-D3(BJ)": 10.73}}, {"state": "the second arriving gas", "is": "a molecule of H₂O", "lengths_Å": {"O114–H115": 0.96}, "stiff_vibrations_per_cm": [1629, 3778, 3882], "bonded_neighbours_Å": {"O114": "H115 0.96, H116 0.96", "H115": "O114 0.96"}, "bader_charges_e": {"O114": -1.25, "H115": 0.62}, "homo_lumo_gap_eV": {"r²SCAN+rVV10": 7.19, "HSE06-D3(BJ)": 7.95}}, {"state": "the adsorbed complex", "is": "a minimum off the path, the lowest that was found with the gas whole, which may lie at another site", "energy_eV": -1.84, "lengths_Å": {"O114–H113": 3.2, "F112–H113": 1.01, "O114–H115": 0.99, "O114–Sn81": 2.17, "F112–Sn81": 2.22}, "stiff_vibrations_per_cm": [1628, 2389, 3322, 3415], "bonded_neighbours_Å": {"Sn81": "F111 1.93, F112 2.22, O85 1.95, O78 1.97, O57 2.02, O114 2.17", "F112": "H113 1.01, Sn81 2.22", "H113": "F112 1.01", "O114": "H116 0.98, H115 0.99, Sn81 2.17", "H115": "O114 0.99"}, "bader_charges_e": {"Sn81": 2.7, "F112": -0.77, "H113": 0.74, "O114": -1.33, "H115": 0.7, "sum over the atoms from the gas": 0.03}, "gap_eV": {"r²SCAN+rVV10": 5.88, "HSE06-D3(BJ)": 7.02}, "dipole_e_Å": -0.16, "other_bonds_since_the_reactants": "Sn81–O114 formed"}, {"state": "the path's start", "is": "no minimum, but the point from which DFT's free relaxation began, as the potential's search placed it", "energy_eV": -0.62, "lengths_Å": {"Sn81–F112": 4.13, "O114–H113": 1.65, "O85–H115": 3.12, "F112–H113": 0.95, "O114–H115": 0.96, "Sn81–O85": 1.92}}, {"state": "the path's end", "is": "a minimum", "energy_eV": -1.78, "lengths_Å": {"Sn81–F112": 1.94, "O114–H113": 0.97, "O85–H115": 1.11, "F112–H113": 2.04, "O114–H115": 1.34, "Sn81–O85": 2.1}, "stiff_vibrations_per_cm": [1427, 1619, 1685, 3377, 3731], "bonded_neighbours_Å": {"Sn81": "O78 1.94, O57 1.94, O85 2.10, F112 1.94, F111 1.98", "O85": "H115 1.11, Si61 1.66, Sn81 2.10", "F112": "Sn81 1.94", "H113": "O114 0.97", "O114": "H113 0.97, H116 0.99", "H115": "O85 1.11"}, "bader_charges_e": {"Sn81": 2.64, "O85": -1.46, "F112": -0.72, "H113": 0.67, "O114": -1.3, "H115": 0.68}, "gap_eV": {"r²SCAN+rVV10": 4.87, "HSE06-D3(BJ)": 6.12}, "dipole_e_Å": 0.02}, {"state": "the surface after the step", "is": "a minimum", "lengths_Å": {"Sn81–F112": 1.93, "O85–H115": 0.97, "Sn81–O85": 2.18}, "stiff_vibrations_per_cm": [3648], "bonded_neighbours_Å": {"Sn81": "F112 1.93, F111 1.97, O57 1.93, O78 1.93, O85 2.18", "O85": "H115 0.97, Si61 1.68, Sn81 2.18", "F112": "Sn81 1.93", "H115": "O85 0.97"}, "bader_charges_e": {"Sn81": 2.63, "O85": -1.46, "F112": -0.7, "H115": 0.71}, "gap_eV": {"r²SCAN+rVV10": 4.84, "HSE06-D3(BJ)": 6.08}, "band_edges_from_the_vacuum_eV": {"r²SCAN+rVV10": {"highest_filled": -8.37, "lowest_empty": -3.53}, "HSE06-D3(BJ)": {"highest_filled": -9.28, "lowest_empty": -3.2}}, "dipole_e_Å": -0.27}, {"state": "the leaving gas", "is": "a molecule of H₂O", "lengths_Å": {"O114–H113": 0.96}, "stiff_vibrations_per_cm": [1636, 3782, 3886], "bonded_neighbours_Å": {"H113": "O114 0.96", "O114": "H116 0.96, H113 0.96"}, "bader_charges_e": {"H113": 0.61, "O114": -1.23}, "homo_lumo_gap_eV": {"r²SCAN+rVV10": 7.2, "HSE06-D3(BJ)": 7.96}}]}, "structures": {"about": "Positions in Å of the reacting groups and the atoms that hold them, with the vacuum along +z. The minima and saddles are r²SCAN+rVV10's. The slab is periodic in its plane, so two bonded atoms may be printed a cell apart.", "the path's start": "O57 5.09 10.96 11.58; Si61 7.48 14.18 11.85; O78 3.42 13.30 12.52; Sn81 5.04 12.33 12.94; O85 6.51 13.57 12.98; F111 5.04 11.59 14.69; F112 4.36 14.10 16.61; H113 5.27 13.85 16.72; O114 6.86 13.47 16.84; H115 7.21 13.14 16.00; H116 7.42 14.22 17.07", "the path's end": "O57 5.35 11.22 11.60; Si61 7.48 14.15 11.78; O78 3.44 13.31 12.53; Sn81 4.89 12.21 13.20; O85 6.47 13.56 12.96; F111 4.11 10.60 14.04; F112 5.01 12.89 15.02; H113 5.95 14.63 15.51; O114 6.72 14.90 14.99; H115 6.59 14.16 13.89; H116 6.68 15.86 14.79"}, "run_times": ["search for the lowest product with the learned potential PET-MAD and D3(BJ), 3 runs (113 to 116 atoms): 302 to 638 s each on 16 vCPUs (AMD EPYC, Intel Xeon).", "search for the step's paths with the learned potential PET-MAD and D3(BJ) (116 atoms): 4,036 s on 16 vCPUs (Intel Xeon).", "starts for a second search with the learned potential PET-MAD and D3(BJ) (116 atoms): 698 s on 8 vCPUs (AMD EPYC).", "searches for saddles and their ends with a learned potential, and not DFT (116 atoms): 132 s on one shared H100.", "single points on a second search's paths with the learned potential PET-MAD and D3(BJ) (116 atoms): 230 s on 4 vCPUs (AMD EPYC).", "first guesses at the step's saddles with the learned potential PET-MAD and D3(BJ) (113 atoms): 324 s on 16 vCPUs (AMD EPYC).", "relaxations with a learned potential, and not DFT (113 atoms): 29 s on one shared H100.", "checks of the proposed structures with the learned potential PET-MAD and D3(BJ) (113 atoms): 22 s on 8 vCPUs (AMD EPYC).", "single points of a molecule or a capped cluster in HSE06-D3(BJ), ωB97M-V, r²SCAN+rVV10, in a triple-zeta basis, in PySCF, 7 runs (2 to 16 atoms): 10 to 147 s each on 8 vCPUs (AMD EPYC).", "CCSD(T) of a molecule or a capped cluster in a triple-zeta basis, with MP2 in a quadruple-zeta one, in PySCF, 4 runs (11 to 16 atoms): 191 to 878 s each on 16 vCPUs (AMD EPYC, Intel Xeon).", "CCSD(T) of a molecule or a capped cluster in a triple-zeta basis, with MP2 in a quadruple-zeta one, in PySCF, 3 runs (2 to 3 atoms): 6 to 10 s each on 8 vCPUs (AMD EPYC)."]}